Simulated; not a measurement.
{"material": "amorphous SiO₂/largely crystalline HfO₂ with an oxide layer of 50% Sr and 50% V", "family": "dipole layers between amorphous silica and largely crystalline hafnia", "design": {"dopant": "V", "codopant": "Sr", "share": 50}, "added_cations_1e14_per_cm2": {"Sr": 3.63, "V": 3.63}, "method": "Learned potentials made this structure. NEP89 quenched the two films, and PET-MAD relaxed them, and then, with every mass set to 25 u, melted the middle of the stack at 5000 K, held it at 3200 K for 4.5 ps, cooled it to 1400 K in 9 ps and then to 100 K, and relaxed it. r²SCAN at 500 eV (PAW, Γ point, dipole correction) then relaxed it for up to 12 steps, towards 0.12 eV/Å. Atoms tagged 0 stayed where the potentials put them, and those tagged 2 moved as one body. The undoped stacks' and crystalline oxides' values were calculated beforehand in the DFT code, with the same PAW files. A threshold shift is the vacuum step of a blank, which is the same stack with a layer of HfO₂, less this stack's.", "check_against_measurements": "This method missed its check: for six elements, differences between mean shifts were 0.32 V off, where 0.25 was allowed and predicting no change gives 0.44. That supports a large change's direction, and not its size. The other quantities are unchecked. Measured with Sr alone, in other stacks: the most negative of five caps of unknown dose (Kirsch et al., Applied Physics Letters, 2008), whose shifts were 0.25 to 0.6 V in size (Sivasubramani et al., VLSI Symposium 2007). No measured shift was compared for V.", "limits": "There is no silicon channel, gate metal or fixed charge, and the layer was put at the interface by hand. The potentials have no explicit long-range electrostatics. PET-MAD's energies favour large dipoles more than r²SCAN's do, so it probably exaggerates differences between layers. The slab's free faces can set its gap. The melt's height is fixed by an assumed volume for each oxide, which the added thickness mostly repeats.", "note": "This is one small glass. Its step scatters from glass to glass by 0.6 to 1.2 V, depending on the layer, so only the mean of many is a prediction. A state's shares are as the DFT code divides it among the atoms, and another division would give other shares.", "zero_of_the_shifts": "The blank only adds HfO₂ to HfO₂, which should shift nothing, yet its vacuum step lies 0.26 ± 0.05 V from that of the stack with no layer, for an unknown cause. So the zero of these shifts is unsure by about that much, and those from the blank were mostly more negative than the measured ones.", "threshold_shift_of_all_cells_V": {"mean": -0.648, "standard_error": 0.08, "cells": 126, "mean_from_the_stack_with_no_layer": -0.387}, "r2SCAN": {"vacuum_step_hafnia_less_silica_eV": -1.023, "slab_gap_eV": 2.324, "highest_filled_state_shares": {"Si": 0.0, "O": 0.95, "Hf": 0.05, "Sr": 0.0, "V": 0.0}, "lowest_empty_state_shares": {"Si": 0.01, "O": 0.26, "Hf": 0.01, "Sr": 0.0, "V": 0.71}, "threshold_shift_V": -1.282, "largest_force_left_eV_per_angstrom": 0.115, "dopants": {"Sr": {"effective_coordination_number": 4.66, "oxygen_bond_angstrom": 2.543, "share_of_its_oxygens_on_Si": 0.62, "share_of_its_oxygens_on_Hf": 0.38}, "V": {"effective_coordination_number": 3.91, "oxygen_bond_angstrom": 1.736, "share_of_its_oxygens_on_Si": 0.18, "share_of_its_oxygens_on_Hf": 0.65}}, "Si_O_Si_bridges": 44, "oxygens_on_one_Si": 9, "O_O_bonds": 0}, "structure_from_the_learned_potentials": {"cell_angstrom": [10.5, 10.5, 30.0], "elements": "Si O Si Si Si O O Si O O Si O O O O O Si O Si O O O O Si O Si Si O O O O Si O O O Si Si Si O O O Si Si Si Si O Si O O O O O O Si O O Si O O O O O O O O O Si O O Si O O Hf Hf O O O O Hf O Hf O O O O O O O Hf O O O O Hf Hf O O O Hf Hf O O Hf Hf O O O Hf O O O O O O O Hf Hf O Hf O O O O O O O O Hf O Hf O Hf Hf O O Hf O Hf O Hf O Hf Hf O O Sr O Sr V O O O O Sr O O O V Sr O O O V O O V", "tags": "0001010000011000011101010110001101000011101101101010110000110100111010112122212111221112112122221221222122112211222122111122111212112112212211111111111111111111111111", "positions_angstrom": [[4.517, 4.554, 6.412], [3.075, 4.313, 7.106], [4.161, 9.939, 6.429], [7.564, 7.527, 12.572], [8.043, 7.101, 6.495], [3.9, 0.778, 10.51], [4.951, 3.144, 5.756], [3.866, 0.668, 8.91], [1.1, 3.578, 8.772], [8.564, 9.489, 8.861], [5.426, 1.963, 6.773], [8.436, 10.294, 11.409], [8.509, 3.66, 13.112], [9.339, 2.092, 8.5], [1.422, 2.11, 6.665], [8.844, 5.83, 5.898], [1.598, 0.598, 7.246], [4.424, 9.913, 12.83], [5.057, 0.682, 13.6], [8.208, 7.8, 11.084], [9.036, 8.365, 6.557], [5.785, 6.087, 9.875], [6.899, 2.22, 7.338], [7.757, 4.837, 13.96], [2.257, 0.732, 8.724], [5.028, 6.862, 11.08], [8.93, 9.1, 10.424], [7.51, 6.721, 7.992], [4.508, 1.939, 8.127], [8.569, 0.456, 6.604], [1.886, 7.02, 10.064], [1.45, 8.281, 11.066], [5.689, 4.797, 7.519], [1.58, 4.612, 11.687], [2.621, 10.382, 6.21], [6.006, 6.187, 8.291], [9.541, 4.578, 6.614], [8.461, 1.982, 7.119], [3.803, 5.947, 11.588], [4.5, 8.283, 10.568], [0.029, 8.937, 10.63], [9.264, 9.726, 7.393], [3.003, 2.651, 14.624], [2.187, 6.028, 11.377], [1.624, 3.633, 7.219], [7.652, 8.652, 13.706], [7.044, 0.647, 11.451], [5.227, 0.574, 5.958], [5.995, 7.109, 12.36], [0.638, 4.596, 6.355], [7.577, 2.147, 11.066], [5.017, 7.252, 7.57], [1.16, 6.454, 15.587], [4.234, 9.759, 11.209], [9.304, 4.631, 8.248], [4.519, 5.859, 5.421], [5.155, 7.275, 5.944], [0.322, 10.137, 7.438], [7.589, 7.778, 16.968], [2.474, 9.501, 11.277], [6.736, 7.377, 5.56], [8.375, 4.973, 15.435], [4.384, 8.617, 5.523], [4.37, 9.854, 8.069], [8.255, 6.144, 13.119], [9.749, 3.547, 10.703], [8.918, 2.699, 11.844], [8.979, 3.137, 6.097], [1.446, 7.206, 12.368], [10.008, 3.449, 9.132], [5.235, 0.24, 15.1], [6.153, 4.569, 14.045], [3.718, 2.928, 23.059], [0.149, 9.453, 19.229], [8.962, 1.517, 22.573], [3.72, 1.556, 24.533], [1.971, 4.046, 22.756], [3.764, 2.765, 20.982], [0.22, 2.931, 23.054], [4.026, 4.452, 17.563], [5.364, 1.522, 20.476], [0.337, 0.361, 20.65], [5.467, 1.517, 22.573], [3.716, 6.815, 24.504], [2.061, 8.606, 19.294], [7.585, 5.838, 19.271], [5.574, 4.466, 19.744], [1.974, 9.302, 22.745], [1.945, 6.834, 20.337], [0.195, 8.058, 20.901], [7.219, 4.376, 24.577], [0.267, 2.868, 20.899], [3.715, 4.373, 24.579], [0.222, 8.186, 23.025], [5.467, 5.524, 24.142], [8.967, 4.043, 22.762], [7.167, 7.773, 20.939], [3.725, 9.612, 24.563], [8.972, 0.261, 24.15], [5.126, 0.937, 17.009], [5.467, 4.044, 22.767], [0.221, 4.376, 24.572], [7.222, 8.182, 23.029], [0.307, 4.127, 18.878], [0.218, 6.816, 24.497], [5.464, 6.771, 22.551], [3.506, 5.537, 20.115], [5.513, 6.467, 20.349], [5.476, 9.3, 22.748], [1.971, 6.775, 22.546], [6.573, 0.953, 13.023], [0.668, 3.163, 16.94], [7.216, 1.558, 24.534], [0.223, 9.613, 24.563], [0.221, 1.557, 24.524], [9.087, 1.683, 20.348], [3.723, 8.183, 23.026], [7.216, 6.816, 24.505], [7.801, 5.899, 17.25], [3.857, 7.845, 20.921], [2.156, 3.304, 19.165], [3.635, 4.147, 14.944], [8.963, 6.772, 22.547], [7.226, 9.612, 24.568], [7.204, 2.303, 20.89], [0.168, 5.573, 20.318], [8.749, 0.074, 19.161], [1.97, 5.524, 24.135], [9.194, 3.041, 18.908], [7.216, 2.929, 23.06], [4.79, 2.178, 18.627], [7.301, 9.144, 18.614], [8.968, 5.523, 24.138], [0.376, 8.459, 17.265], [6.802, 10.361, 17.103], [5.474, 0.261, 24.152], [1.975, 1.519, 22.571], [8.964, 6.758, 20.451], [8.971, 9.301, 22.746], [1.974, 0.262, 24.149], [5.876, 5.756, 16.378], [1.966, 1.645, 20.41], [4.005, 9.22, 19.322], [4.036, 9.882, 17.448], [9.064, 8.141, 19.053], [0.442, 4.97, 13.883], [3.519, 0.304, 20.438], [8.915, 0.206, 14.192], [5.252, 4.347, 15.594], [1.592, 2.822, 13.957], [2.985, 1.766, 16.024], [1.718, 6.155, 18.317], [5.804, 2.889, 16.135], [1.735, 2.133, 11.609], [9.817, 5.679, 17.605], [5.949, 10.232, 10.774], [5.899, 10.253, 19.68], [0.669, 6.805, 17.107], [5.837, 8.384, 15.47], [1.296, 0.794, 18.359], [9.926, 1.642, 12.463], [5.491, 7.794, 18.83], [1.248, 1.596, 16.793], [4.014, 1.938, 13.51], [0.224, 0.747, 15.837], [4.024, 4.003, 19.116]]}, "structure_after_r2SCAN": {"cell_angstrom": [10.5, 10.5, 30.0], "elements": "Si O Si Si Si O O Si O O Si O O O O O Si O Si O O O O Si O Si Si O O O O Si O O O Si Si Si O O O Si Si Si Si O Si O O O O O O Si O O Si O O O O O O O O O Si O O Si O O Hf Hf O O O O Hf O Hf O O O O O O O Hf O O O O Hf Hf O O O Hf Hf O O Hf Hf O O O Hf O O O O O O O Hf Hf O Hf O O O O O O O O Hf O Hf O Hf Hf O O Hf O Hf O Hf O Hf Hf O O Sr O Sr V O O O O Sr O O O V Sr O O O V O O V", "tags": "0001010000011000011101010110001101000011101101101010110000110100111010112122212111221112112122221221222122112211222122111122111212112112212211111111111111111111111111", "positions_angstrom": [[4.517, 4.554, 6.412], [3.075, 4.313, 7.106], [4.161, 9.939, 6.429], [7.874, 7.245, 12.447], [8.043, 7.101, 6.495], [4.067, 0.758, 10.487], [4.951, 3.144, 5.756], [3.866, 0.668, 8.91], [1.1, 3.578, 8.772], [8.564, 9.489, 8.861], [5.426, 1.963, 6.773], [8.739, 10.085, 11.396], [8.907, 3.34, 13.257], [9.339, 2.092, 8.5], [1.422, 2.11, 6.665], [8.844, 5.83, 5.898], [1.598, 0.598, 7.246], [4.617, 9.837, 12.79], [5.533, 0.34, 13.662], [8.446, 7.61, 10.946], [9.036, 8.365, 6.557], [5.766, 5.981, 9.867], [6.899, 2.22, 7.338], [8.183, 4.642, 13.921], [2.257, 0.732, 8.724], [5.166, 6.803, 11.141], [9.126, 8.94, 10.318], [7.51, 6.721, 7.992], [4.508, 1.939, 8.127], [8.569, 0.456, 6.604], [2.073, 6.813, 10.167], [1.645, 8.212, 10.954], [5.689, 4.797, 7.519], [1.706, 4.639, 12.067], [2.621, 10.382, 6.21], [6.006, 6.187, 8.291], [9.541, 4.578, 6.614], [8.461, 1.982, 7.119], [3.931, 6.016, 11.83], [4.765, 8.24, 10.564], [0.24, 8.798, 10.363], [9.264, 9.726, 7.393], [3.669, 2.369, 14.635], [2.298, 6.043, 11.652], [1.624, 3.633, 7.219], [8.13, 8.272, 13.647], [7.36, 0.452, 11.502], [5.227, 0.574, 5.958], [6.266, 6.992, 12.32], [0.638, 4.596, 6.355], [7.86, 1.969, 11.186], [5.017, 7.252, 7.57], [1.954, 6.15, 15.546], [4.447, 9.723, 11.168], [9.304, 4.631, 8.248], [4.519, 5.859, 5.421], [5.155, 7.275, 5.944], [0.322, 10.137, 7.438], [8.301, 7.528, 16.947], [2.692, 9.422, 11.1], [6.736, 7.377, 5.56], [8.984, 4.914, 15.304], [4.384, 8.617, 5.523], [4.37, 9.854, 8.069], [8.495, 5.792, 12.833], [9.865, 3.519, 10.716], [9.235, 2.534, 11.874], [8.979, 3.137, 6.097], [1.561, 7.374, 12.401], [10.008, 3.449, 9.132], [5.661, -0.261, 15.117], [6.608, 4.417, 14.21], [4.477, 2.569, 23.047], [0.878, 9.105, 19.195], [9.72, 1.158, 22.562], [4.479, 1.197, 24.521], [2.729, 3.687, 22.745], [4.515, 2.456, 20.95], [0.978, 2.572, 23.042], [4.756, 4.101, 17.573], [6.134, 1.193, 20.461], [1.092, 0.02, 20.61], [6.225, 1.158, 22.561], [4.474, 6.456, 24.492], [2.801, 8.269, 19.32], [8.342, 5.51, 19.251], [6.325, 4.13, 19.736], [2.732, 8.943, 22.733], [2.678, 6.499, 20.323], [0.933, 7.699, 20.884], [7.977, 4.017, 24.566], [1.018, 2.524, 20.892], [4.474, 4.014, 24.567], [0.98, 7.827, 23.013], [6.225, 5.165, 24.131], [9.726, 3.684, 22.75], [7.915, 7.411, 20.935], [4.483, 9.253, 24.551], [9.73, -0.098, 24.139], [5.734, 0.603, 16.972], [6.225, 3.685, 22.755], [0.979, 4.017, 24.56], [7.98, 7.823, 23.017], [1.057, 3.78, 18.802], [0.976, 6.457, 24.485], [6.223, 6.412, 22.539], [4.226, 5.162, 20.109], [6.298, 6.143, 20.334], [6.234, 8.941, 22.736], [2.729, 6.416, 22.535], [7.068, 0.503, 13.121], [1.344, 2.854, 16.815], [7.974, 1.199, 24.522], [0.981, 9.254, 24.551], [0.979, 1.198, 24.512], [9.843, 1.348, 20.326], [4.481, 7.824, 23.015], [7.974, 6.457, 24.494], [8.522, 5.659, 17.224], [4.609, 7.464, 20.908], [2.88, 2.924, 19.106], [4.161, 3.876, 15.091], [9.721, 6.413, 22.536], [7.984, 9.254, 24.556], [7.972, 1.979, 20.87], [0.909, 5.229, 20.236], [9.495, -0.245, 19.122], [2.729, 5.165, 24.124], [9.973, 2.671, 18.858], [7.974, 2.57, 23.048], [5.532, 1.83, 18.627], [8.026, 8.868, 18.595], [9.727, 5.164, 24.126], [1.135, 8.136, 17.256], [7.414, 10.073, 17.12], [6.232, -0.098, 24.14], [2.733, 1.16, 22.56], [9.719, 6.423, 20.433], [9.729, 8.942, 22.734], [2.732, -0.097, 24.137], [6.591, 5.416, 16.553], [2.703, 1.309, 20.399], [4.752, 8.896, 19.376], [4.667, 9.58, 17.538], [9.788, 7.808, 19.029], [0.877, 4.282, 14.449], [4.262, -0.007, 20.456], [9.645, -0.309, 13.922], [5.784, 4.046, 15.797], [2.28, 2.41, 13.896], [3.608, 1.416, 16.007], [2.486, 5.838, 18.281], [6.403, 2.552, 16.125], [2.042, 2.24, 11.504], [10.581, 5.334, 17.481], [6.158, 10.238, 10.777], [6.66, 9.892, 19.773], [1.445, 6.488, 17.066], [6.408, 7.955, 15.515], [1.938, 0.444, 18.268], [10.36, 1.493, 12.32], [6.238, 7.477, 18.825], [1.882, 1.235, 16.714], [4.832, 1.8, 13.649], [0.864, 0.424, 15.727], [4.76, 3.675, 19.168]]}, "run_times": ["melt and quench of 2 cells with the learned potential PET-MAD, 64 runs (166 atoms): 2,007 to 5,670 s each on 4 vCPUs (AMD EPYC, Intel Xeon).", "r²SCAN relaxation, 128 runs (166 atoms): 115 to 1,144 s each on 16 vCPUs (AMD EPYC, Intel Xeon).", "HSE06 single point, 4 runs (166 atoms): 723 to 1,045 s each on 16 vCPUs (AMD EPYC, Intel Xeon)."]}